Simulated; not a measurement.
{"reaction": "[Y(NHtBu)3]2 → 2 Y(NHtBu)3", "what": "Splitting the dimer of tris(tert-butylamido)yttrium, in the gas", "ligands": {"NHtBu": "tert-butylamido"}, "about": "Each species is calculated as one uncharged molecule in vacuum, in its lowest form found, whatever its form in a real solid, liquid or vapour. Molecules are chosen to fill series, and some have never been made.", "series": ["Splitting the dimer of M(NHtBu)3, in the gas", "Splitting the dimer of YZ3, in the gas"], "method": {"program": "The DFT code, in Gaussian basis sets, with all electrons and scalar relativity (X2C).", "structures": "Shapes, conformers and spins were searched with the learned potential OrbMol-v2. The lowest few of each spin were then relaxed in PBE0-D3(BJ), which also gave the harmonic vibrations. That used x2c-TZVPPall on C and H, and the energies' basis on other atoms.", "energies": "Single points on those structures, each with a search for lower electronic states, in x2c-TZVPPall (quadruple zeta from K on) with added diffuse functions, and with no counterpoise correction. Open shells are unrestricted, and so is a singlet where that lowers it. Each species has the spin that is lowest in ωB97M-V, which is the main method. ωB97M(2) is a double hybrid.", "thermal_terms": "An ideal gas at 1 bar, of rigid rotors with PBE0-D3(BJ)'s unscaled harmonic vibrations. The entropy of modes under about 100 cm⁻¹ is damped by Grimme's formula. Only one conformer counts, so entropies and free energies of floppy molecules are rough. All the methods share these terms, and the spin–orbit shift.", "charges_and_bond_orders": "Intrinsic charges and spin populations come from the DFT code's own form of intrinsic atomic orbitals, and bond orders are Wiberg–Mayer indices in similar orbitals.", "spin_orbit_coupling": "Its shift is that of self-consistent two-component PBE0, in a triple-zeta basis with spin–orbit core potentials on heavy atoms. A light degenerate radical has its first-order lowering instead, and a free F, Cl or Br atom has its hydride's shift plus that lowering (an atom's from the DFT code's built-in PBE atom)."}, "check_against_measurements": "This reaction counts as unchecked, as the check had too few cases like it. On 20 measured enthalpies of splitting dimers (halides of Li, Na, K, Al, Ga, In, Sn and Fe, and Al2Me6), ωB97M-V is off by a mean of 5 kJ/mol (3.1%), and passes the marks that were set beforehand.", "check_of_the_search": "Of 139 random reactions that were searched again, with 2.5 times the effort and other random starts, 0 of 263 species and 2 of 32 saddles came out over 4 kJ/mol lower. The largest fall in a barrier was 41 kJ/mol (13%). The reaction enthalpies moved by a mean of 0.1 kJ/mol (0.04%). That leaves out 1 whose repeat hadn't ended.", "products_less_reactants": {"enthalpy_at_298_K_kJ_per_mol": {"ωB97M-V": 259.9, "PBE0-D3(BJ)": 255.2, "r²SCAN-D4": 242.2, "ωB97M(2)": 255.4}, "agreement": "The 4 values agree on its sign. They span 18 kJ/mol, or 7% of ωB97M-V's.", "its_parts_kJ_per_mol": {"ωB97M-V electronic energy": 264.5, "spin–orbit shift": 0.0, "PBE0-D3(BJ) zero-point energy": -2.9, "heating to 298 K": -1.6}, "PBE0-D3(BJ)_entropy_at_298_K_J_per_mol_K": 199, "ωB97M-V_Gibbs_energy_at_1_bar_kJ_per_mol": {"298 K": 201, "500 K": 158, "700 K": 116}, "D3(BJ)_dispersion's_part_of_PBE0's_value_kJ_per_mol": 69.5}, "ceilings_on_the_rate": {"method": "A rough ceiling, as no path was searched: the equilibrium constant, times the rate at which the two products would rejoin if every collision of hard spheres 5 Å across did so, and at most kT/h. A barrier to rejoining, a change of spin or the need to line up makes the real rate lower, perhaps by powers of ten. It's the forward rate alone, in the high-pressure limit, so a small molecule at a reactor's pressure can be far slower, and a surface far faster. The rates aren't checked against measurements, and an error of 10 kJ/mol changes one 8-fold at 300 °C. The methods share their entropies, whose error can be tenfold too, and isn't in the spread.", "200 °C": {"log10_of_the_rate_per_s": {"ωB97M-V": -8.9, "PBE0-D3(BJ)": -8.3, "r²SCAN-D4": -6.9, "ωB97M(2)": -8.4}, "spread_across_methods_in_powers_of_ten": 2.0, "in_ωB97M-V": {"set_by": "the products' parting", "ΔH_kJ_per_mol": 257, "log10_of_the_prefactor_of_exp(−ΔH/RT)_per_s": 19.5}}, "300 °C": {"log10_of_the_rate_per_s": {"ωB97M-V": -3.8, "PBE0-D3(BJ)": -3.4, "r²SCAN-D4": -2.2, "ωB97M(2)": -3.4}, "spread_across_methods_in_powers_of_ten": 1.6, "in_ωB97M-V": {"set_by": "the products' parting", "ΔH_kJ_per_mol": 256, "log10_of_the_prefactor_of_exp(−ΔH/RT)_per_s": 19.5}}, "400 °C": {"log10_of_the_rate_per_s": {"ωB97M-V": -0.3, "PBE0-D3(BJ)": 0.1, "r²SCAN-D4": 1.1, "ωB97M(2)": 0.0}, "spread_across_methods_in_powers_of_ten": 1.4, "in_ωB97M-V": {"set_by": "the products' parting", "ΔH_kJ_per_mol": 254, "log10_of_the_prefactor_of_exp(−ΔH/RT)_per_s": 19.4}}}, "species": [{"species": "[Y(NHtBu)3]2", "name": "tris(tert-butylamido)yttrium dimer", "formula": "C24H60N6Y2", "spin": "singlet", "starts_relaxed": {"by the learned potential": 96, "by DFT, until clearly higher": 4}, "in_PBE0-D3(BJ)": {"bonds_to_the_centre": [{"ligand": "NHtBu", "count": 4, "distances_Å": {"Y–N": 2.164}, "bond_order": 0.9, "relaxed_force_constant_N_per_m": 202, "ligand's_intrinsic_charge_e": -0.43}, {"ligand": "NHtBu", "count": 2, "binds": "bridging", "distances_Å": {"Y–N": [2.358, 2.373]}, "sum_of_those_bonds'_orders": 1.01, "ligand's_intrinsic_charge_e": -0.38}], "angles_degrees": {"N–Y–N": [83, 108, 114, 115, 116]}, "distance_between_the_centres_Å": 3.535, "bond_order_between_the_centres": 0.04, "centre's_charge_e": {"intrinsic": 1.24, "Bader": 2.12}, "dipole_moment_D": 0.77, "highest_filled_level_eV": -5.65, "orbital_gap_eV": 5.1, "zero_point_energy_kJ_per_mol": 2160.0, "entropy_at_298_K_J_per_mol_K": 1100, "strongest_harmonic_infrared_bands_[cm⁻¹,km/mol]": [[524, 243], [1249, 297], [1255, 250], [3106, 315], [3118, 477]], "atoms_Å": "Y 0.000 0.000 0.000; C -0.984 4.241 0.786; C -1.632 2.949 0.285; C -1.568 2.916 -1.238; C -3.100 2.927 0.718; N -0.932 1.784 0.795; H 0.060 4.289 0.472; H -1.009 4.276 1.878; H -1.501 5.128 0.408; H -2.072 2.024 -1.623; H -0.529 2.911 -1.582; H -2.055 3.788 -1.678; H -3.651 3.790 0.333; H -3.585 2.016 0.361; H -3.173 2.941 1.808; H -1.010 1.786 1.810; C -1.538 -2.505 3.103; C -1.779 -2.362 1.598; C -2.196 -3.718 1.026; C -2.904 -1.359 1.366; N -0.583 -1.878 0.925; H -0.719 -3.204 3.290; H -2.425 -2.873 3.626; H -1.259 -1.540 3.531; H -1.402 -4.455 1.176; H -3.102 -4.099 1.505; H -2.379 -3.634 -0.047; H -3.821 -1.670 1.870; H -2.632 -0.368 1.738; H -3.126 -1.270 0.298; H 0.121 -2.610 0.977; C 3.176 -1.893 0.100; C 3.257 -0.475 0.652; C 4.691 0.031 0.512; C 2.862 -0.474 2.128; N 2.339 0.383 -0.123; H 2.158 -2.287 0.157; H 3.504 -1.923 -0.943; H 3.818 -2.567 0.671; H 5.390 -0.577 1.092; H 4.773 1.063 0.862; H 5.008 -0.005 -0.535; H 2.873 0.544 2.527; H 1.857 -0.885 2.265; H 3.548 -1.077 2.727; H 2.441 1.328 0.247; Y 2.464 0.566 -2.470; C 1.667 4.876 -3.078; C 2.782 3.930 -2.626; C 2.751 3.814 -1.106; C 4.132 4.513 -3.050; N 2.598 2.604 -3.187; H 0.694 4.492 -2.770; H 1.664 4.961 -4.168; H 1.792 5.879 -2.662; H 3.573 3.182 -0.754; H 1.804 3.382 -0.770; H 2.856 4.789 -0.628; H 4.297 5.508 -2.628; H 4.943 3.857 -2.727; H 4.183 4.597 -4.139; H 2.658 2.677 -4.200; C 4.851 -0.991 -5.654; C 5.027 -0.822 -4.143; C 5.957 -1.917 -3.620; C 5.656 0.539 -3.864; N 3.742 -0.885 -3.463; H 4.381 -1.953 -5.875; H 5.807 -0.952 -6.184; H 4.205 -0.203 -6.048; H 5.525 -2.905 -3.805; H 6.936 -1.884 -4.106; H 6.100 -1.808 -2.543; H 6.617 0.642 -4.372; H 5.007 1.351 -4.200; H 5.832 0.668 -2.791; H 3.392 -1.835 -3.548; C 0.311 -2.436 -2.671; C -0.335 -1.148 -3.167; C -1.851 -1.265 -3.018; C 0.013 -0.931 -4.639; N 0.169 -0.025 -2.352; H 1.401 -2.386 -2.735; H 0.032 -2.635 -1.632; H -0.012 -3.287 -3.272; H -2.252 -2.078 -3.627; H -2.342 -0.339 -3.328; H -2.118 -1.465 -1.976; H -0.407 0.012 -4.998; H 1.098 -0.901 -4.784; H -0.379 -1.735 -5.267; H -0.306 0.814 -2.686"}}, {"species": "Y(NHtBu)3", "name": "tris(tert-butylamido)yttrium", "formula": "C12H30N3Y", "spin": "singlet", "starts_relaxed": {"by the learned potential": 48, "by DFT, until clearly higher": 2}, "in_PBE0-D3(BJ)": {"bonds_to_the_centre": [{"ligand": "NHtBu", "count": 3, "distances_Å": {"Y–N": 2.157}, "bond_order": 0.94, "relaxed_force_constant_N_per_m": 215, "ligand's_intrinsic_charge_e": -0.42}], "angles_degrees": {"N–Y–N": [120]}, "centre's_charge_e": {"intrinsic": 1.25, "Bader": 2.1}, "dipole_moment_D": 0.03, "highest_filled_level_eV": -5.82, "orbital_gap_eV": 4.68, "zero_point_energy_kJ_per_mol": 1078.5, "entropy_at_298_K_J_per_mol_K": 649, "strongest_harmonic_infrared_bands_[cm⁻¹,km/mol]": [[565, 349], [1251, 476], [3027, 202], [3112, 206], [3121, 309]], "atoms_Å": "Y 0.000 0.000 0.000; C -1.955 -2.265 1.727; C -2.741 -1.854 0.487; C -3.027 -3.096 -0.358; C -4.068 -1.227 0.921; N -1.944 -0.898 -0.263; H -1.748 -1.396 2.360; H -1.005 -2.730 1.447; H -2.510 -2.986 2.329; H -2.092 -3.567 -0.666; H -3.624 -3.831 0.190; H -3.578 -2.822 -1.262; H -4.642 -0.911 0.047; H -4.681 -1.931 1.490; H -3.885 -0.347 1.540; H -2.466 -0.619 -1.089; C 2.377 0.557 3.596; C 2.498 -0.099 2.219; C 3.430 -1.307 2.320; C 3.091 0.908 1.239; N 1.191 -0.500 1.726; H 1.938 -0.142 4.312; H 1.727 1.433 3.541; H 3.350 0.870 3.983; H 3.016 -2.049 3.007; H 3.542 -1.780 1.342; H 4.421 -1.025 2.686; H 2.451 1.792 1.156; H 4.077 1.244 1.563; H 3.203 0.461 0.246; H 0.791 -1.168 2.380; C -1.154 1.384 -2.943; C 0.229 1.975 -2.688; C 0.111 3.496 -2.583; C 1.146 1.623 -3.861; N 0.743 1.414 -1.450; H -1.099 0.295 -3.038; H -1.837 1.632 -2.125; H -1.588 1.774 -3.866; H -0.278 3.937 -3.505; H 1.090 3.940 -2.384; H -0.554 3.767 -1.761; H 0.774 2.034 -4.804; H 2.149 2.024 -3.692; H 1.230 0.539 -3.963; H 1.663 1.810 -1.274"}}], "notes_on_the_results": {"remarks": ["The dimer is bridged by 2 NHtBu."]}, "run_times": ["search over shapes, conformers and spins, with the learned potential OrbMol-v2, 2 runs (46 to 92 atoms): 752 to 4,744 s each on 4 vCPUs (AMD EPYC).", "PBE0-D3(BJ) relaxations and vibrations, in the DFT code (92 atoms): 295 s on one H200.", "single points in four functionals, with PBE0's charges and bond orders, in the DFT code (92 atoms): 78 s on one H200.", "PBE0-D3(BJ) relaxations and vibrations, in the DFT code (46 atoms): 871 s on 16 vCPUs (AMD EPYC).", "single points in four functionals, with PBE0's charges and bond orders, in the DFT code (46 atoms): 520 s on 16 vCPUs (AMD EPYC).", "PBE0 single points without and with spin–orbit coupling, in the DFT code (92 atoms): 107 s on 32 vCPUs (AMD EPYC).", "PBE0 single points without and with spin–orbit coupling, in the DFT code (46 atoms): 62 s on 16 vCPUs (AMD EPYC)."]}